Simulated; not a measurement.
{"formula": "ZrGeTe3Se", "space_group": "Cmc2_1", "property": "refractive index and optical absorption", "method": {"name": "r²SCAN+rVV10 by independent particles, moved to HSE06's gap, without excitons, local fields, phonons or spin–orbit coupling", "program": "dft", "known_error": "In our tests on 54 crystals with direct gaps over 1.2 eV, it missed the refractive index measured below the gap by 3% on average, while Abbe numbers were about a quarter too high, and absorption near the edge was often only half the measured."}, "notes": ["Local fields would lower the index and the absorption most for light polarised perpendicular to its layers. In our tests on four layered semiconductors, that index less the one within the layers was 0.2 to 0.6 too high, so a large birefringence may be half the real one, and a small one many times too small or of the wrong sign. If p, d or f levels of Te form a band edge, spin–orbit coupling mixes them, which can brighten a weak or forbidden transition, though not one that parity forbids, and can shrink the spread between polarisations.", "Coordinates of k are in the reciprocal axes of the conventional cell."], "caution": "Some of these results are doubtful; see the notes after them.", "structure": {"cell": {"a": 3.932, "b": 15.661, "c": 10.97}, "sites": [["Zr", "4a", 0, 0.1539, 0], ["Ge", "4a", 0, 0.2729, 0.2005], ["Te", "4a", 0, 0.2144, 0.4307], ["Te", "4a", 0, 0.4028, 0.6883], ["Te", "4a", 0, 0.4863, 0.4692], ["Se", "4a", 0, 0.129, 0.7401]], "relaxed_in": "r²SCAN+rVV10", "starting_structure": "a calculated one from the Open Quantum Materials Database"}, "values": {"refractive_index_at_long_wavelengths": 3.74, "electronic_permittivity": 14.0, "refractive_index_at_589_nm": 4.02, "refractive_index_at_589_nm_by_polarisation": {"along a": 3.66, "along b": 3.66, "along c": 4.64}, "birefringence_at_long_wavelengths": 0.596, "birefringence_at_589_nm": 0.982, "abbe_number": null, "onset_of_direct_absorption_at_1_per_μm_eV": 0.9, "onset_above_band_gap_eV": 0.28, "onset_of_direct_absorption_at_10_per_μm_eV": 1.36, "direct_absorption_at_589_nm_per_μm": 18, "efficiency_of_an_ideal_solar_cell_0.5_μm_thick_by_direct_absorption_percent": 16.6}, "ground_state": {"method": "r²SCAN+rVV10", "program": "dft", "energy_above_hull_meV_per_atom": 39, "magnetic_order": "none"}, "notes_on_the_results": {"notes": ["Every transition is moved up by 0.30 eV, which makes the least direct gap 0.71 eV, as in HSE06. The band gap in HSE06 is 0.62 eV, and without phonons nothing is absorbed between the two.", "The transition across r²SCAN+rVV10's least direct gap, at the zone-boundary point k = (0, 1, 0), is weak: its Kane energy 2|p|²/m is 0.03 eV, as a mean over polarisations (0.00 along a, 0.08 along b and 0.00 along c). The first transition at that point whose mean Kane energy is 1 eV or more lies 0.27 eV higher.", "Some polarisation reaches 1 per μm at 0.85 eV, and at 1.17 eV all of them do, a spread of 0.31 eV. By axis, it is first reached at 0.85 eV along a, 1.17 eV along b and 0.98 eV along c.", "Up to 8 eV, the mean ε₂, smoothed by 0.1 eV, has a peak of 15 at 2.8 eV.", "Light of 589 nm lies above the direct gap, so the index there is the real part of a complex one, which we haven't tested and which can change fast with the wavelength. The mean index rises by 0.1809 from 656 to 486 nm, for an Abbe number of 16.7, which doesn't count, since the crystal absorbs at or near those wavelengths.", "Sunlight (AM1.5G) offers 61.4 mA/cm² above the band gap of 0.62 eV, of which a film 500 nm thick on a mirror, with no reflection at its front, absorbs 51.8 by direct transitions. With only the radiative loss of a perfect absorber with that gap, a film's efficiency would be 16.6%.", "Spin–orbit coupling, which is left out, narrows the least direct gap by 0.09 eV, and may move the onsets by as much.", "The onsets share the error of HSE06's gap. In our tests on 27 semiconductors to which it gave under 1 eV, HSE06 missed the measured gap by 0.2 eV on average.", "The remaining notes are on the crystal's structure and ground state.", "In r²SCAN+rVV10, a gap as narrow as this crystal's is often half the real one, or less."]}, "run_times": {"this_property": ["HSE06 single point with band energies (12 atoms, 81 k-points, bands at 3 k-points): 51 s on 16 vCPUs (AMD EPYC).", "r²SCAN+rVV10 single point with independent-particle optics (12 atoms, 120 k-points, 60-point k-mesh for the optics, 161 bands, k·p interpolation between the k-points): 1.7 min on 4 vCPUs (AMD EPYC).", "r²SCAN+rVV10 single point with independent-particle optics (12 atoms, 120 k-points, 1 k-point for the optics, 26 empty bands): 89 s on 4 vCPUs (AMD EPYC).", "Together these used 26 vCPU-minutes."]}}